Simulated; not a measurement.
{"formula": "Y2Mo4O15", "space_group": "P2_1/c", "property": "Seebeck coefficient against doping and temperature", "of": {"carriers": "holes"}, "method": {"name": "Boltzmann equation at a constant relaxation time, on HSE06's bands with spin–orbit coupling, as our own script fitted them to its levels and r²SCAN's", "program": "The DFT code and BoltzTraP2 26.3.1", "known_error": "In our only tests with gaps over 1 eV in r²SCAN, on three oxides and TiCoSb, whose gaps reach 2.2 eV, it fell short of all 14 measured coefficients, typically by a third. Our checks add no k-points between the lines that a note describes, so a value can occasionally be off by several times what they show, above all where many bands cross near an edge, as in a supercell."}, "notes": ["Each mass is that of one parabolic band with as many holes and the same conductivity or Seebeck coefficient.", "The values without an axis are for grains of all orientations side by side. In so low a symmetry the axes are the conductivity's principal ones, which are found anew at each doping and temperature.", "While one sign of carrier conducts, the coefficient depends on how the relaxation time changes with energy, and not on its length. The second set of values has scattering in proportion to the density of states, which in doped crystals missed measurements by more, nearly always falling short, and sometimes had the wrong sign.", "Doping only moves the Fermi level in the static crystal's bands, which is crude at 10²¹ per cm³. Phonon drag and polarons are left out, and whether the crystal can be so doped or so heated isn't calculated.", "The remaining notes are on the crystal's structure and ground state.", "In a wide-gap oxide of Ti, V, Nb, Ta, Mo or W, the gap in r²SCAN is typically 0 to 15% below the measured edge of absorption, by our tests."], "caution": "Some of these results are doubtful; see the notes after them.", "structure": {"cell": {"a": 6.818, "b": 9.605, "c": 10.587, "beta": 105.27}, "sites": [["Y", "4e", 0.2892, 0.0231, 0.7246], ["Mo", "4e", 0.1196, 0.0962, 0.1551], ["Mo", "4e", 0.4195, 0.7435, 0.9893], ["O", "2a", 0, 0, 0], ["O", "4e", 0.0523, 0.0292, 0.2914], ["O", "4e", 0.1108, 0.2227, 0.6461], ["O", "4e", 0.2557, 0.6352, 0.3843], ["O", "4e", 0.2814, 0.6529, 0.0821], ["O", "4e", 0.3767, 0.0567, 0.1812], ["O", "4e", 0.3802, 0.168, 0.9006], ["O", "4e", 0.4791, 0.1266, 0.6039]], "relaxed_in": "r²SCAN", "starting_structure": "a measured one from the Crystallography Open Database"}, "values": {"net_doping_per_cm3": [1e+18, 1e+19, 1e+20, 1e+21], "seebeck_coefficient_microvolt_per_K": {"300 K": [737, 539, 340, 143], "600 K": [804, 606, 408, 211], "900 K": [847, 648, 450, 253]}, "seebeck_coefficient_with_scattering_by_density_of_states_microvolt_per_K": {"300 K": [703, 505, 306, 108], "600 K": [774, 576, 377, 181], "900 K": [822, 624, 425, 229]}, "seebeck_coefficient_by_axis_microvolt_per_K": {"best conducting": {"300 K": [740, 542, 344, 144], "600 K": [800, 602, 403, 206], "900 K": [840, 642, 443, 246]}, "second": {"300 K": [727, 528, 330, 136], "600 K": [800, 602, 404, 208], "900 K": [845, 646, 448, 252]}, "third": {"300 K": [null, null, null, null], "600 K": [null, null, null, null], "900 K": [null, null, null, null]}}, "conductivity_over_relaxation_time_1e18_per_ohm_m_s": {"300 K": [0.0027, 0.027, 0.27, 2.3], "600 K": [0.0015, 0.015, 0.15, 1.3], "900 K": [0.001, 0.01, 0.1, 0.96]}, "conductivity_over_relaxation_time_by_axis_1e18_per_ohm_m_s": {"best conducting": {"300 K": [0.005, 0.05, 0.5, 4.3], "600 K": [0.0028, 0.028, 0.27, 2.4], "900 K": [0.0018, 0.018, 0.18, 1.7]}, "second": {"300 K": [0.0024, 0.024, 0.24, 1.9], "600 K": [0.0013, 0.013, 0.13, 1.1], "900 K": [0.00086, 0.0086, 0.086, 0.8]}, "third": {"300 K": [null, null, null, null], "600 K": [null, null, null, null], "900 K": [null, null, null, null]}}, "fermi_level_below_the_valence_band_top_eV": {"300 K": [-0.18, -0.12, -0.06, 0.01], "600 K": [-0.4, -0.28, -0.17, -0.04], "900 K": [-0.65, -0.47, -0.29, -0.11]}, "conductivity_mass_in_electron_masses": {"300 K": [10, 10, 10, 12], "600 K": [19, 19, 19, 21], "900 K": [27, 27, 28, 29]}, "seebeck_mass_in_electron_masses": {"300 K": [6.6, 6.6, 6.5, 5.7], "600 K": [5.5, 5.5, 5.5, 5.3], "900 K": [5.1, 5.1, 5.1, 5.0]}, "highest_power_factor_over_relaxation_time_1e10_W_per_m_K2_s": {"300 K": 5.1, "600 K": 6.0, "900 K": 6.1}, "doping_at_that_power_factor_per_cm3": {"300 K": 6e+20, "600 K": 1e+21, "900 K": 1e+21}, "seebeck_coefficient_at_that_power_factor_microvolt_per_K": {"300 K": 192, "600 K": 211, "900 K": 253}, "gap_of_these_bands_eV": 4.8}, "ground_state": {"method": "r²SCAN", "program": "dft", "energy_above_hull_meV_per_atom": 0, "magnetic_order": "none"}, "notes_on_the_results": {"notes": ["The holes are so heavy that they may hop rather than move in bands, which the calculation assumes.", "The bands are r²SCAN's, corrected by a fit to HSE06's own levels at 32 k-points. Near the edges the fit misses a point that is left out of it by about 2 meV, on average.", "The bands have a gap of 4.80 eV, against a gap of 3.76 eV in r²SCAN with spin–orbit coupling.", "Within 0.3 eV of their top, the valence bands have maxima at the zone-boundary point k = (0.5, 0, 0) (one valley), at the zone-boundary point k = (0.5, 0, −0.5) (one valley, 0.01 eV lower), at the zone-boundary point k = (0, 0.5, 0) (one valley, 0.07 eV lower), at a point near k = (0.25, 0.1, 0.06) (2 valleys, 0.10 eV lower) and further off at other points. Here k is in the reciprocal axes of the conventional cell. Valleys with a barrier of under 15 meV between them count as one. Where two bands cross, the interpolation can make the crossing look like a valley.", "The sums count the calculated bands' states within 1.2 eV of the band edges, with BoltzTraP2's limit on the Fermi function's argument (fd._FD_XMAX) set to 60. For the second set, our script finds the mean squared velocity at each energy in bins of 0.005 meV, on up to eight randomly shifted k-meshes.", "BoltzTraP2 interpolated the bands from 117 k-points that symmetry leaves distinct, and misses further points near the edges by about 5 meV. The crystal's lattice planes lie up to 10.2 Å apart, so each k-point near a band edge was put on a line of 12 across the zone, at right angles to those planes. As a check, the sums were repeated with lines of half as many, and with a Fourier series that is smoother from one line to the next, each time with other random shifts. That changes the given tables of Seebeck coefficients and conductivities by 3% or less, with a coefficient's size taken as at least 86 μV/K and at most 500. Any that it changes by over 5%, or doesn't give, is null, as is an axis's coefficient wherever its conductivity is. So is any mass or power factor that rests on one, or itself changes by over 10%, or whose best doping isn't settled.", "The highest power factor is sought among the dopings of 10¹⁷ to 10²¹ per cm³ that give the coefficient the carriers' own sign, and leave the Fermi level within 0.5 eV of the gap. At 600 and 900 K it is still rising at one of those limits."]}, "run_times": {"this_property": ["r²SCAN+SOC single point with band energies, 3 runs (42 atoms, 20 k-points): from 30 s (bands at 4 k-points) to 1.9 min (bands at 41 k-points) on 16 vCPUs (AMD EPYC), summing to 3.6 min.", "Gaussian-process model of a hybrid's correction to the bands, 3 runs: 1 to 2 s each on 4 vCPUs (AMD EPYC), summing to 5 s.", "HSE06+SOC single point with band energies, 5 runs (42 atoms, 6 k-points, light settings): from 2.3 min (bands at 5 k-points) to 3.9 min (bands at 6 k-points) on 32 vCPUs (AMD EPYC), summing to 15 min.", "r²SCAN+SOC single point with band energies, 3 runs (42 atoms, 20 k-points): from 1.8 min (bands at 32 k-points) to 5.6 min (bands at 31 k-points) on 16 vCPUs (Intel Xeon), summing to 11 min.", "BoltzTraP2, band interpolation and Boltzmann transport, 3 runs (42 atoms, 45 bands): from 51 s (60 irreducible k-points) to 56 s (117 irreducible k-points) on 4 vCPUs (Intel Xeon), summing to 2.6 min.", "BoltzTraP2, band interpolation and search for valleys (42 atoms, 45 bands, 29 irreducible k-points): 2 s on 4 vCPUs (Intel Xeon).", "Together these used 12 vCPU-hours."]}}